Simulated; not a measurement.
{"material": "amorphous Hf₅₈Zr₂₃La₁₉ oxide", "nominal_atomic_percent": {"Hf": 19.97, "La": 6.54, "O": 65.58, "Zr": 7.92}, "how_its_cells_were_made": "The learned potential PET-MAD-S 1.6 cooled 6 melts of about 100 atoms (starting temperature 4300 to 4500 K) at 94 to 99 K/ps, with its pressure corrected to DFT's, to 45% of their starting temperature, and then to 300 K in a few ps. VASP, in r²SCAN+rVV10 without spin, then relaxed each glass's atoms and volume at 0 K. Springs kept the hot anions from pairing. So fast a quench leaves more disorder than a real glass has, and the composition may really crystallise or unmix.", "cell": "Number 3 of 6. One cell's values scatter about the glass's.", "atoms_in_the_cell": {"Hf": 20, "La": 8, "O": 68, "Zr": 8}, "structure": {"method": "A learned potential's quench, last relaxed in r²SCAN+rVV10 by our DFT code.", "cubic_cell_side_angstrom": 11.241, "positions_angstrom": {"Hf": [[10.44, 8.02, 10.38], [5.21, 5.14, 5.44], [8.04, 10.37, 7.39], [2.57, 10.46, 5.84], [2.75, 3.31, 10.27], [9.48, 2.11, 7.29], [4.68, 7.26, 7.84], [5.45, 9.14, 5.25], [0.9, 2.51, 4.79], [0.88, 1.57, 1.67], [2.37, 8.33, 10.23], [8.45, 4.75, 5.42], [0.35, 5.09, 0.37], [5.68, 3.9, 8.87], [3.31, 11.01, 0.43], [9.45, 10.59, 0.68], [8.7, 9.08, 3.62], [6.46, 2.21, 6.11], [2.77, 7.25, 4.94], [2.62, 4.59, 2.87]], "La": [[8.51, 2.08, 3.14], [8.52, 5.86, 8.55], [0.54, 0.22, 8.98], [5.59, 8.23, 1.99], [1.12, 8.81, 2.34], [1.44, 5.38, 7.71], [4.38, 1.35, 3.37], [10.77, 8.55, 6.43]], "O": [[6.68, 9.33, 3.72], [2.2, 2.56, 3.01], [2.04, 11.09, 2.04], [9.45, 6.44, 5.6], [5.85, 7.12, 6.1], [8.39, 2.67, 5.47], [3.56, 6.03, 6.57], [4.95, 10.84, 1.55], [6.78, 4.88, 4.28], [9.02, 10.8, 2.68], [0.96, 4.43, 4.07], [10.93, 1.66, 3.3], [10.08, 2.2, 9.24], [9.72, 5.09, 10.69], [3.83, 5.62, 4.1], [1.08, 10.1, 7.12], [9.83, 11.12, 7.73], [2.37, 1.2, 5.3], [8.06, 3.95, 1.37], [3.03, 10.26, 9.76], [3.67, 8.68, 6.47], [6.49, 1.37, 4.34], [6.31, 5.99, 1.08], [7.99, 8.43, 8.16], [5.89, 5.94, 8.77], [2.95, 7.02, 8.91], [3.52, 0.23, 7.37], [10.34, 8.83, 1.1], [10.45, 5.97, 1.9], [6.63, 4.22, 6.89], [4.3, 8.13, 3.83], [5.23, 8.76, 9.27], [6.92, 10.82, 9.4], [8.39, 7.25, 10.73], [9.47, 4.19, 7.27], [2.16, 1.97, 8.87], [4.79, 3.68, 10.74], [10.52, 8.19, 3.9], [0.67, 9.24, 9.81], [7.48, 3.66, 9.79], [2.25, 4.56, 0.91], [8.67, 9.59, 5.61], [0.94, 6.7, 5.76], [1.75, 9.07, 4.6], [7.67, 1.14, 7.3], [11.14, 0.32, 0.36], [1.15, 4.44, 9.84], [4.31, 10.69, 4.72], [9.28, 9.7, 10.1], [4.48, 3.77, 2.48], [4.6, 3.11, 5.56], [10.99, 1.73, 6.19], [3.16, 8.84, 0.76], [10.57, 7.07, 8.56], [8.06, 7.48, 2.51], [4.8, 0.71, 10.43], [8.44, 1.2, 0.36], [2.5, 1.7, 0.29], [5.29, 2.04, 7.92], [1.7, 6.65, 3.13], [7.25, 9.8, 0.62], [0.93, 7.08, 11.15], [3.62, 4.02, 8.47], [10.97, 3.12, 0.78], [6.25, 1.96, 1.62], [6.0, 10.23, 6.93], [9.6, 4.4, 3.9], [1.79, 3.53, 6.4]], "Zr": [[7.25, 8.85, 9.96], [8.43, 6.02, 1.22], [4.87, 10.84, 8.67], [9.19, 3.0, 10.81], [3.24, 2.3, 7.13], [10.9, 6.05, 4.0], [6.44, 0.45, 0.32], [5.9, 3.98, 1.18]]}}, "density": {"method": "The volume that VASP's r²SCAN+rVV10 gave after the learned potential's quench.", "known_error": "It was 4% from the measured density (root mean square) in 45 oxide glasses and dense films.", "g_per_cm3": 7.6}, "thermal_conductivity": {"method": "Calculated by the harmonic theory of Allen and Feldman, in r²SCAN+rVV10 without spin, by our plane-wave PAW DFT code. That relaxed the cell's atoms again at its volume, to 0.003 eV/Å, and found its force constants by perturbation theory, at 500 eV and Γ. They were interpolated to 4×4×4 wavevectors, with the long-ranged forces of the Born charges. A mode's diffusivity sums its couplings to the others by the heat flux, and we gave that sum's delta function a Gaussian's standard deviation of 1 meV, which is four spacings of the lower half of the modes. The modes have Bose–Einstein statistics, and the structure is frozen at every temperature. Anharmonicity, the long free paths of sound waves, any electrons' heat and a film's interfaces are left out.", "known_error": "It usually reads low, and it failed its check on films. For about 55 bulk oxide glasses at room temperature, it gave a median 0.8 of the measured value, and 0.65 to 1.1 for eight in ten. About a quarter of those were measured as diffusivities, which we multiplied by our own heat capacities. For 19 oxide and nitride films the median was 0.8 too, but that range was 0.5 to 1.6, and it predicted the changes between one laboratory's films no better than assuming none. In–Zn and In–Ga–Zn oxides read 0.45 to 0.75, and no oxide of Hf or Zr could be checked. Other temperatures are nearly unchecked, and the cold values can be much lower still, as Si₃N₄'s was at 100 K.", "at_300_k_w_per_m_k": 0.745, "along_x_y_and_z_at_300_k_w_per_m_k": [0.771, 0.772, 0.693], "by_temperature_w_per_m_k": {"100 K": 0.381, "150 K": 0.519, "200 K": 0.621, "250 K": 0.694, "300 K": 0.745, "400 K": 0.808, "500 K": 0.842, "600 K": 0.863}}, "dielectric_response": {"method": "Perturbation theory in r²SCAN+rVV10 by our DFT code, on a shifted 2×2×2 mesh, with the ions' part from the harmonic modes at Γ. One soft mode can dominate that part in a cell.", "known_error": "These weren't themselves checked against measurements. In 356 oxide cells both constants were a median 2% above those of a method in VASP, whose static constant erred by about 25% against measured oxides. That one was 1.6 to 1.8 times too high for five of nine films with much La or Zr, and only 0.4 to 0.6 of the four highest measured constants, those of Nb₂O₅, SrTa₂O₆, LaLuO₃ and a bismuth borate.", "electronic_dielectric_constant": 4.27, "static_dielectric_constant": 19.7, "mean_born_charges_e": {"Hf": 4.89, "La": 4.31, "O": -2.53, "Zr": 5.0}}, "run_times": ["r²SCAN+rVV10 relaxation, perturbation theory with a field and Allen–Feldman sums in our DFT code (104 atoms): 907 s on 16 vCPUs (AMD EPYC)."]}